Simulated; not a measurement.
{"formula": "Ba4PbSe5", "space_group": "I4", "property": "band gap", "method": {"name": "HSE06, without phonons or spin–orbit coupling, but for the values that name the coupling", "program": "dft", "known_error": "In our tests on 56 compounds of Tl, Pb or Bi, HSE06 without spin–orbit coupling missed the measured gap by 0.5 eV on average, and was usually too wide."}, "notes": ["The change that spin–orbit coupling makes to the gap is from HSE06 made self-consistent with it.", "In our tests on 16 gaps under 4 eV, HSE06 with the coupling was 0.2 eV narrower than measured on average, and it can be 1 eV narrower in an ionic crystal.", "Coordinates of k are in the reciprocal axes of the conventional cell."], "values": {"band_gap_eV": 2.93, "gap_type": "indirect", "valence_top_at": "zone-boundary point k = (0.5, 0, 0.5)", "conduction_bottom_at": "zone-boundary point k = (1, 0, 0)", "least_direct_gap_eV": 3.11, "least_direct_gap_at": "zone-boundary point k = (0.5, 0.5, 0)", "band_gap_with_spin_orbit_eV": 2.71, "gap_type_with_spin_orbit": "indirect, but nearly direct", "least_direct_gap_with_spin_orbit_eV": 2.72}, "structure": {"cell": {"a": 10.306, "c": 6.564}, "sites": [["Ba", "8c", 0.0999, 0.2988, 0], ["Pb", "2a", 0, 0, 0.4761], ["Se", "2a", 0, 0, 0.0365], ["Se", "8c", 0.0973, 0.2936, 0.4992]], "relaxed_in": "r²SCAN+rVV10", "starting_structure": "a calculated one from the Alexandria database"}, "ground_state": {"method": "r²SCAN+rVV10", "program": "dft", "energy_above_hull_meV_per_atom": 10, "band_gap_eV": 2.53, "band_gap_with_spin_orbit_eV": 2.33, "magnetic_order": "none"}, "run_times": {"this_property": ["HSE06 single point with band energies, 2 runs (10 atoms): 23 s (3×3×3 k-mesh, bands at 5 k-points) and 33 s (45 k-points, bands at 7 k-points) on 16 vCPUs (AMD EPYC).", "HSE06+SOC single point with band energies (10 atoms, 3×3×3 k-mesh, bands at 5 k-points): 97 s on 32 vCPUs (AMD EPYC).", "Together these used 67 vCPU-minutes."]}}